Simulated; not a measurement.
{"formula": "Ni5InP", "space_group": "P4/mmm", "property": "surface energy and work function", "of": {"face": "(1 0 0)", "terminations": ["Ni2In, with Ni3P at 1.83 Å beneath it as cut", "Ni3P, with Ni2In at 1.83 Å beneath it as cut"]}, "method": {"name": "r²SCAN on a slab", "program": "dft", "known_error": "In our r²SCAN tests, work functions were 0.2 eV too low on average and up to 0.7 (37 faces of 16 crystals), and five elements' mean surface energies within 21% of measurement; compounds' are untested."}, "notes": ["The slab has no spin, so any moment that Ni would take up at the face is left out.", "The surface stress is rough: in our test on one face of a metal, it went from 0.8 to 1.9 N/m with the mesh and the thickness.", "The cut breaks 25.8 Ni–Ni (2.58 to 2.64 Å), 17.2 Ni–In (2.58 to 2.64 Å) and 8.6 Ni–P (2.22 Å) bonds per nm², for the two new faces together.", "The slab's two sides differ, so its energy and stress are their means, and any pair of numbers is in the order of the terminations.", "The slab is bare and stoichiometric. A learned potential (PET-OMat) chose its cut and starting positions, from which r²SCAN relaxed it, with its middle held. A reconstruction may have been missed, and no other thickness was tried."], "structure": {"cell": {"a": 3.652, "c": 6.368}, "sites": [["Ni", "1a", 0, 0, 0], ["Ni", "4i", 0, 0.5, 0.3004], ["In", "1c", 0.5, 0.5, 0], ["P", "1b", 0, 0, 0.5]], "relaxed_in": "r²SCAN", "starting_structure": "a calculated one, made by putting other elements into a structure from the Materials Project or the Crystallography Open Database and relaxing it with the learned potential PET-OMat", "slab": {"atoms": 28, "thickness_A": 14.6, "surface_cell": {"a": 3.65, "b": 6.37, "gamma": 90.0}}}, "values": {"mean_surface_energy_J_per_m2": 1.98, "work_function_eV": [4.35, 4.87], "mean_tensile_surface_stress_averaged_over_directions_N_per_m": 1.9, "outer_atoms_move_out_from_slab_middle_A": [{"Ni": -0.15, "In": 0.15}, {"Ni": -0.07, "P": 0.01}]}, "ground_state": {"method": "r²SCAN", "program": "dft", "energy_above_hull_meV_per_atom": 0, "magnetic_order": "none"}, "notes_on_the_results": {"notes": ["Another cut of this face gives 2.0 J/m²."]}, "run_times": {"this_property": ["The learned potential PET-OMat, first guess at the structure, which DFT may not use (7 atoms): 13 s on 4 vCPUs (AMD EPYC).", "The learned potential PET-OMat, screening and relaxations of candidate slabs, 4 runs (at most 112 atoms): from 31 s (1 face) to 4.4 min (13 faces) on 16 vCPUs, summing to 6.5 min.", "r²SCAN relaxation in a fixed cell, 5 runs (cell with vacuum): from 23 s (28 atoms, 49 k-points, 4 steps) to 60 s (56 atoms, 30 k-points, 4 steps) on 16 vCPUs, summing to 3.3 min.", "r²SCAN single point, 8 runs: from 14 s (14 atoms, 1,350 k-points) to 2.8 min (56 atoms, 64 k-points, cell with vacuum) on 16 vCPUs, summing to 6.3 min.", "r²SCAN single point, 2 runs (7 atoms): 68 s (2,430 k-points) and 87 s (2,520 k-points) on 4 vCPUs (Intel Xeon).", "Together these used 4.5 vCPU-hours.", "These runs were for 5 cuts of its faces together."]}}